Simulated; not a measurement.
{"formula": "LiEuSiO4", "space_group": "P2_1/c", "property": "orbital make-up of the electronic states", "method": {"name": "r²SCAN, with Löwdin's projections of the states", "program": "our DFT code", "known_error": "In our tests on 61 crystals, our DFT code and VASP agreed within 0.05 eV on a centre and 1 point on a share nine times in ten, but another choice of orbitals often changes a share by 10 to 60% of itself, and typically moves a centre by 0.1 eV, or by 0.3 for an early metal's d and 0.7 for a metal's p."}, "notes": ["Our DFT code projects the states on free atoms' orbitals, made orthogonal by Löwdin's method, and our own script averages over energy, so counts and shares are approximate.", "A shell's centre is the mean energy of the middle 80% of its filled states, over all its element's atoms, and its marks are the means around their 10% and 90% points. Its count includes its share of the bonds, so a formally empty shell has one too.", "What a shell has below the lowest energy that is counted, as in the 2s bands of N, O and F, is left out, so its count can be short.", "Energies are from the valence-band top, and states are counted down to −12 eV. A shell may have gaps between its marks, so its centre is a mean and needn't be a level. Weight in a distant band can pull a mark far out, and the centre too.", "The shares of the highest filled and the lowest empty state are means over any states that are degenerate with them. Those within 0.3 eV can differ, since a flatter band nearby can outweigh that state.", "The rest of the states lies in shells that aren't named, such as most elements' outer s, or in no orbital, as between the atoms. Most metals' empty p shells aren't projected on, so their neighbours' counts and shares take in part of that weight.", "The d shell of Eu is wide enough to take in part of the neighbours' states, so its weight in the filled states can be too high.", "These states are calculated without spin–orbit coupling, which would split Eu 4f.", "The remaining notes are on the crystal's structure and ground state.", "r²SCAN puts Eu's filled 4f levels too high, which narrows the gap of a compound of divalent Eu or closes it, and its volume can be 5% too small. It also binds trivalent Eu too weakly, by about 0.6 eV for each Eu atom beyond its usual error, in our test against measurement.", "Beside the open 4f shell of trivalent Ce, Eu or Yb, the gap in r²SCAN usually opens at the 4f levels, and was 4 to 8 times too narrow in our tests on five oxides.", "r²SCAN can choose the wrong magnetic order, or give one to a crystal that really has none."], "caution": "The crystal's structure or ground state is in some doubt; see the notes after the results.", "structure": {"cell": {"a": 5.488, "b": 6.252, "c": 10.972, "beta": 112.92}, "sites": [["Li", "4e", 0.0729, 0.1341, 0.4289], ["Eu", "4e", 0.449, 0.6211, 0.6501], ["Si", "4e", 0.0899, 0.6521, 0.3577], ["O", "4e", 0.1759, 0.6624, 0.9709], ["O", "4e", 0.2195, 0.0673, 0.9429], ["O", "4e", 0.2313, 0.6609, 0.251], ["O", "4e", 0.229, 0.1399, 0.2218]], "relaxed_in": "r²SCAN", "starting_structure": "a guess, made by putting other elements into another crystal's structure, and relaxing or resizing it with learned potentials"}, "values": {"filled_shells": {"Eu 5d": {"electrons_per_atom": 1.1, "centre_eV": -3.05, "lower_mark_eV": -5.0, "upper_mark_eV": -1.3}, "Eu 4f": {"electrons_per_atom": 6.2, "centre_eV": -0.79, "lower_mark_eV": -1.6, "upper_mark_eV": -0.2}, "Si 3p": {"electrons_per_atom": 0.9, "centre_eV": -4.04, "lower_mark_eV": -4.6, "upper_mark_eV": -2.7}, "O 2p": {"electrons_per_atom": 5.1, "centre_eV": -2.43, "lower_mark_eV": -4.8, "upper_mark_eV": -0.9}}, "shares_within_0.3_eV_of_the_valence_band_top_percent": {"Eu 4f": 75, "O 2p": 23, "the rest": 2}, "shares_within_0.3_eV_of_the_conduction_band_bottom_percent": {"Eu 4f": 85, "O 2p": 13, "Eu 5d": 1, "the rest": 1}, "shares_of_the_highest_filled_state_percent": {"Eu 4f": 61, "O 2p": 37, "the rest": 2}, "shares_of_the_lowest_empty_state_percent": {"Eu 4f": 91, "O 2p": 7, "the rest": 2}, "other_spins_edge_below_the_valence_band_top_eV": 0.49, "other_spins_edge_above_the_conduction_band_bottom_eV": 3.9, "top_and_bottom_have_opposite_spins": false}, "ground_state": {"method": "r²SCAN", "program": "our DFT code", "energy_above_hull_meV_per_atom": 5, "magnetic_order": "ferromagnetic", "kind_of_order_is_decided_in_this_method": false}, "notes_on_the_results": {"notes": ["The remaining notes are on the crystal's structure and ground state.", "Learned potentials relaxed some other structures of this formula and put them higher, and DFT didn't calculate them, so one may still be lower.", "Its Eu has a moment of about 6 μB, which marks it as trivalent, or nearly so. The real trivalent ion has no moment in its ground state, since its orbital moment, which is left out here, cancels its spin. r²SCAN also puts its one empty majority-spin 4f level at or just above the Fermi level, which closes any real gap or makes it far too narrow.", "The magnetic order is undecided, since the lowest states are too close to rank with confidence.", "The gap depends on the order: in r²SCAN and on the same k-points, another state, with opposed spins and no net moment, has a gap that is 0.05 eV wider."]}, "run_times": {"this_property": ["Our DFT code, r²SCAN single point with density of states (28 atoms, 90 k-points, 540-point k-mesh for the density of states, spin-polarised): 3.7 min on 16 vCPUs (Intel Xeon)."]}}